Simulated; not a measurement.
{"formula": "Ca2CoFeO6", "space_group": "P-1", "property": "relaxed structure and formation energy", "method": {"name": "r²SCAN+U (U = 2.3 eV on Co and 2.5 eV on Fe)", "program": "dft", "known_error": "On oxides and halides with a U in our tests, it missed measured formation enthalpies by 0.03 eV per atom and volumes by 1% on average. Its competing phases and elements may have used any of our builds. Put on one zero, their energies agreed within 0.13 meV per atom in nine of ten, but about one magnetic run in fifty ended in another state."}, "notes": ["A learned potential took the relaxation's first steps, and DFT finished it. No distortion of lower symmetry was looked for, except any that an order of spins or orbitals brings, so the crystal may be unstable against one.", "The hull is built from a list of measured and predicted phases of these elements, in the same method. Most of those were relaxed by a learned potential and then loosely by DFT, which in a few left the potential's cell as it was.", "The energies of the metals with a U, and of O₂, F₂ and Cl₂, each have a shift that is fitted to measured formation enthalpies.", "The states at the Fermi level are averaged over about 0.1 eV.", "A label such as O1 counts that element's sites, in the structure's order.", "The formation energy is relative to fcc Ca, Co's fitted energy, Fe's fitted energy and O₂'s fitted energy.", "Our list of phases has no other structure of this formula, so none was compared.", "r²SCAN+U can choose the wrong magnetic order, or give one to a crystal that really has none."], "caution": "Some of these results are doubtful; see the notes after them.", "structure": {"cell": {"a": 5.254, "b": 5.286, "c": 5.315, "alpha": 119.42, "beta": 90.86, "gamma": 118.76}, "sites": [["Ca", "2i", 0.2574, 0.5081, 0.7584], ["Co", "1a", 0, 0, 0], ["Fe", "1f", 0.5, 0, 0.5], ["O", "2i", 0.1822, 0.9254, 0.6655], ["O", "2i", 0.2896, 0.0078, 0.2065], ["O", "2i", 0.2957, 0.5172, 0.214]], "relaxed_in": "r²SCAN+U (U = 2.3 eV on Co and 2.5 eV on Fe)", "before_relaxation": {"source": "a calculated one from the Alexandria database", "space_group": "P-1", "cell": {"a": 5.302, "b": 5.349, "c": 5.396, "alpha": 119.53, "beta": 90.44, "gamma": 119.08}, "sites": [["Ca", "2i", 0.2575, 0.5089, 0.7608], ["Co", "1a", 0, 0, 0], ["Fe", "1f", 0.5, 0, 0.5], ["O", "2i", 0.1672, 0.921, 0.6728], ["O", "2i", 0.2838, 0.0042, 0.1955], ["O", "2i", 0.2864, 0.4982, 0.2007]]}}, "values": {"formation_energy_eV_per_atom": -2.05, "energy_above_hull_meV_per_atom": 62, "band_gap_eV": 0.0, "states_at_fermi_level_per_eV_per_atom": 0.04, "unenhanced_sommerfeld_coefficient_mJ_per_K2_per_mol_of_atoms": 0.09, "density_g_per_cm3": 4.54, "volume_Å3_per_atom": 10.64, "magnetic_order": "ferromagnetic", "kind_of_order_is_decided_in_this_method": false, "net_moment_μB_per_formula_unit": 7.0, "dimensions_of_bonding": 3, "is_polar": false, "nearest_neighbours_Å": {"Co–O": 1.83, "Fe–O": 1.86, "Ca–O": 2.31}, "neighbours": {"Ca": "11 O at 2.31 to 2.95 Å [1 more O at 3.04 Å]", "Co": "6 O (2 at 1.83, 2 at 1.99 and 2 at 2.00 Å) [CoO₆ octahedron]", "Fe": "6 O (2 at 1.86, 2 at 1.87 and 2 at 1.93 Å) [FeO₆ octahedron]", "O1": "1 Fe at 1.86 Å, 1 Co at 1.99 Å (Fe–O–Co 156°) and 3 Ca (1 at 2.31, 1 at 2.68 and 1 at 2.69 Å)", "O2": "1 Co at 1.83 Å, 1 Fe at 1.93 Å (Co–O–Fe 161°) and 4 Ca (2 at 2.43 to 2.46 and 2 at 2.91 to 2.95 Å)", "O3": "1 Fe at 1.87 Å, 1 Co at 2.00 Å (Fe–O–Co 162°) and 4 Ca (2 at 2.40 to 2.42 and 2 at 2.85 to 2.93 Å)"}, "shortest_distances_of_other_pairs_Å": {"Ca–Co": 3.22, "Ca–Fe": 3.23, "Ca–Ca": 3.65, "Co–Fe": 3.71}, "lowest_mixture_of_other_formulas": [{"formula": "CaFeO3", "space_group": "Pnma", "share_of_atoms": 0.5, "formation_energy_eV_per_atom": -2.231, "structure_is_from": "the Materials Project"}, {"formula": "CaCo2O4", "space_group": "Pmmn", "share_of_atoms": 0.35, "formation_energy_eV_per_atom": -1.879, "structure_is_from": "the Materials Project"}, {"formula": "CaO2", "space_group": "C2/c", "share_of_atoms": 0.15, "formation_energy_eV_per_atom": -2.259, "structure_is_from": "OQMD"}], "energy_above_that_mixture_meV_per_atom": 62}, "notes_on_the_results": {"notes": ["Through its 11 O, Ca shares faces with 4 Ca, 3 Co and 3 Fe, edges with 2 Ca, 1 Co and 1 Fe, and corners with 10 Ca. Through its 6 O, Co shares faces with 6 Ca, edges with 2 Ca, and corners with 6 Fe. Through its 6 O, Fe shares faces with 6 Ca, edges with 2 Ca, and corners with 6 Co.", "The magnetic order is undecided, since the lowest states are too close to rank with confidence.", "Occupations of the d shells' natural orbitals, out of 1 for each spin, with U = 2.3 eV on Co and 2.5 eV on Fe: Co, majority 1.00 × 3, 0.95, 0.90 and minority 0.99, 0.39, 0.24, 0.23, 0.21; Fe, majority 1.00 × 2, 0.99, 0.82, 0.76 and minority 0.37, 0.32, 0.21, 0.19 × 2.", "The electrons with a U may settle in several states, and this is the lowest that a search found in this cell.", "It has no gap, as the valence and conduction bands overlap, by at least 0.31 eV.", "The crystal comes out as a metal with its U, which suits insulators: a U favours moments, and an order of charges or orbitals that would open a gap can be missed."]}, "run_times": {"relaxation_and_ground_state": ["The learned potential PET-OMat, first guess at the structure, which DFT may not use (10 atoms): 9 s on 4 vCPUs (AMD EPYC).", "r²SCAN+U single point, 14 runs (10 atoms): from 10 s (48 k-points, spin-polarised, light settings) to 28 s (108 k-points, spin-polarised) on 4 vCPUs (AMD EPYC), summing to 4.4 min.", "r²SCAN+U single point, 24 runs (spin-polarised): from 12 s (10 atoms, 288 k-points, light settings) to 3.5 min (20 atoms, 720 k-points) on 16 vCPUs (AMD EPYC), summing to 14 min.", "r²SCAN+U search for the lowest filling of the orbitals, 2 runs (10 atoms, 3×3×3 k-mesh, spin-polarised, light settings): 14 to 88 s each on 4 vCPUs (AMD EPYC).", "r²SCAN+U relaxation, 9 runs (spin-polarised): from 60 s (20 atoms, 108 k-points, 7 steps) to 6.6 min (40 atoms, 360 k-points, 5 steps) on 16 vCPUs (AMD EPYC), summing to 19 min.", "r²SCAN+U single point with band energies, 6 runs (10 atoms, 1,440 k-points, spin-polarised): from 47 s (bands at 15 k-points) to 73 s (bands at 532 k-points) on 16 vCPUs (AMD EPYC), summing to 5.8 min.", "Together these used 11 vCPU-hours."]}}